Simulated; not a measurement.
{"property": "segregation of a dopant, solute or vacancy to a planar fault", "host": "Au", "host_structure": "fcc", "fault": "coherent twin boundary on (1 1 1)", "guest": "In on a site of Au", "series": ["Guests on sites of Au at the coherent twin boundary on (1 1 1) in fcc Au"], "definition": "A segregation energy is that of the cell with the guest at a site, less that with it at the reference, 7.2 Å from the fault's middle. A negative one means that the fault binds the guest.", "method": "r²SCAN in VASP 6.6.1, with plane waves and PAW, in a fixed periodic cell of 168 sites, in which the faults lie 17 Å apart and the guest 10.1 Å from its images. The learned potential PET-MAD, which knows no charge, relaxed 12 starts, with the guest or its neighbours pushed off each site. r²SCAN relaxed every atom, from each ideal site, with no shake to break a start's symmetry. It took the PAW files Au and In_d, and our own optimiser moved the atoms. Any Bader charges are critic2's, on VASP's grid, and any moments are within the PAW spheres. The plane waves had a cutoff of 350 eV, with Gaussian smearing of 0.2 eV, and energies are taken to zero width. It was relaxed on 4×4×1 k-points, and its energy is on 6×6×2. Each final structure was run with and without spin, on the coarser mesh, and the lower state kept. PBEsol and RPBE repeated the main sites as single points on r²SCAN's structures, at 350 and 350 eV. The structures were scaled by 0.989 for PBEsol and 1.017 for RPBE, which brings the pure host to that functional's own volume. There is no spin–orbit coupling, and no vibration or temperature. Neighbours are listed out to 3.56 Å, or to 1.22 times the nearest one's distance if that is more. The clean fault's and the perfect crystal's values are from smaller cells, with their own meshes and cutoffs.", "known_errors": "No segregation energy has been checked directly. The changes that they imply in an intrinsic fault's energy missed their check against four measured alloys of Cu and Ag, with 5 to 10% of solute: all fell, as measured, but the median error was 75% (8 mJ/m²), and the three of Cu fell too far. Wider or longer cells, or denser k-meshes, moved the energies of ten substitutional solutes in nonmagnetic elemental metals by 0.005 eV (5%) on average, and at most by 0.02. Larger cells weren't tried in compounds. A search with three times the starts and no symmetry changed one of 13 cases drawn at random, none of them an interstitial, by over 0.01 eV. That was Ni in TiN, by 0.06, which can leave its site in several directions. A metal's expansion is an estimate, corrected by the finer mesh's stress and a guessed stiffness, and can differ by 0.05 Å from its relaxed structure's. Any checks and tests that are quoted were made in another program, our DFT code, on like cells. On six nonmagnetic solutes in metals, the two programs' segregation energies differed on average by 0.005 eV (6%) in r²SCAN, and 0.006 (9%) in PBEsol and RPBE.", "segregation_energy_on_the_site_nearest_the_fault's_middle_eV": {"r2SCAN": -0.038, "PBEsol": -0.049, "RPBE": -0.035}, "agreement": "The methods agree on the sign. They span 0.014, or 34% of their mean size.", "sites": [{"height_ang": 0.0, "segregation_energy_eV": {"r2SCAN": -0.038, "PBEsol": -0.049, "RPBE": -0.035}, "r2SCAN": {"without_the_guest": {"stacking": "hexagonal", "neighbours_ang": "6 Au at 2.918, 6 Au at 2.928"}, "neighbours_ang": "6 Au at 2.927, 6 Au at 2.938", "move_off_the_site_ang": 0.0, "bader_charge_e": 1.0, "segregation_on_the_coarser_mesh_eV": -0.042}}, {"height_ang": -2.39, "segregation_energy_eV": {"r2SCAN": -0.025, "PBEsol": -0.037, "RPBE": -0.022}, "r2SCAN": {"without_the_guest": {"stacking": "cubic", "neighbours_ang": "9 Au at 2.918, 3 Au at 2.928"}, "neighbours_ang": "6 Au at 2.925, 3 Au at 2.935, 3 Au at 2.941", "move_off_the_site_ang": 0.01, "bader_charge_e": 1.0, "segregation_on_the_coarser_mesh_eV": -0.023}}, {"height_ang": -4.78, "segregation_energy_eV": {"r2SCAN": -0.006}, "r2SCAN": {"without_the_guest": {"stacking": "cubic", "neighbours_ang": "12 Au at 2.918"}, "neighbours_ang": "6 Au at 2.924, 6 Au at 2.934", "move_off_the_site_ang": 0.0, "bader_charge_e": 1.0, "segregation_on_the_coarser_mesh_eV": -0.007}}, {"height_ang": -7.16, "role": "the reference", "stands_at_eV": 0.0, "r2SCAN": {"without_the_guest": {"stacking": "cubic", "neighbours_ang": "12 Au at 2.918"}, "neighbours_ang": "6 Au at 2.925, 6 Au at 2.934", "move_off_the_site_ang": 0.0, "bader_charge_e": 1.0}}], "change_in_the_fault's_energy_for_each_percent_of_those_sites_mJ_per_m2": {"about": "It's an estimate for dilute guests spread at random, with no segregation. One part sums the energies on the 3 atomic planes of Au nearest the fault, and is uncertain by about 0.4, from the reference alone. The other is from the clean fault's energies in our DFT code under biaxial strains of ±2%, as each per cent changes the lattice by +0.063%, taken as alike along all axes.", "r2SCAN": -1.4, "its_parts": {"from_the_sites": -1.9, "from_the_lattice": 0.5}}, "relaxation_volume_at_the_reference_from_the_cell's_pressure_r2SCAN_ang3": 3.4, "clean_fault_r2SCAN": {"energy_mJ_per_m2": 14.7, "expansion_along_the_normal_ang": 0.02, "volume_for_each_site_ang3": 17.6}, "perfect_crystal_r2SCAN": {"space_group": "Fm-3m (225)", "unstrained_cell_to_which_the_indices_refer": {"a_ang": 4.127, "b_ang": 4.127, "c_ang": 4.127, "alpha": 90.0, "beta": 90.0, "gamma": 90.0}, "bulk_modulus_at_fixed_shape_and_sites_GPa": 155}, "structures_r2SCAN": {"about": "The atoms are those nearest the guest, in Å from it, with z along the fault's normal.", "cell_ang": [[8.754, -5.054, 0.0], [0.0, 10.108, 0.0], [0.0, 0.0, 33.417]], "at_a_height_of_0.0_ang": ["In 0.000 0.000 0.000", "Au 1.466 2.533 0.000", "Au 2.927 0.003 0.000", "Au -1.461 -2.536 0.000", "Au 1.461 -2.536 0.000", "Au -2.927 0.003 0.000", "Au -1.466 2.533 0.000", "Au 1.464 0.845 -2.404", "Au 1.464 0.845 2.404", "Au 0.000 -1.690 -2.404", "Au 0.000 -1.690 2.404", "Au -1.464 0.845 -2.404", "Au -1.464 0.845 2.404", "Au -2.919 -1.685 -2.402", "Au -2.919 -1.685 2.402", "Au 2.919 -1.685 -2.402", "Au 2.919 -1.685 2.402", "Au 0.000 3.370 -2.402", "Au 0.000 3.370 2.402", "Au -4.374 -2.525 0.000", "Au 0.000 5.050 0.000", "Au 4.374 -2.525 0.000", "Au 1.458 -4.218 -2.403", "Au 1.458 -4.218 2.403", "Au -2.923 3.372 -2.403", "Au -2.923 3.372 2.403", "Au -1.458 -0.842 -4.788", "Au -1.458 -0.842 4.788", "Au 1.458 -0.842 -4.788", "Au 1.458 -0.842 4.788"], "at_the_reference": ["In 0.000 0.000 0.000", "Au 1.462 2.533 0.000", "Au 2.925 0.000 0.000", "Au -1.462 -2.533 0.000", "Au 1.462 -2.533 0.000", "Au -2.925 0.000 0.000", "Au -1.462 2.533 0.000", "Au 1.464 0.845 -2.399", "Au 0.000 -1.690 -2.399", "Au -1.464 0.845 -2.399", "Au -1.464 -0.845 2.399", "Au 1.464 -0.845 2.399", "Au 0.000 1.691 2.399", "Au 2.921 1.686 2.397", "Au -2.921 -1.686 -2.396", "Au 0.000 -3.373 2.397", "Au 2.921 -1.686 -2.396", "Au -2.921 1.686 2.397", "Au 0.000 3.373 -2.396", "Au 4.377 2.527 0.000", "Au 0.000 -5.054 0.000", "Au -4.377 2.527 0.000", "Au 2.922 -3.371 2.391", "Au 1.459 -4.216 -2.391", "Au -1.459 4.216 2.391", "Au -2.922 3.371 -2.391", "Au 1.458 0.842 4.781", "Au -1.458 -0.842 -4.781", "Au 0.000 -1.684 4.781", "Au 1.458 -0.842 -4.781"]}, "run_times": ["r²SCAN relaxation of the perfect crystal, in VASP (1 atoms): 424 s on 16 vCPUs (AMD EPYC).", "r²SCAN relaxation of a fault, with single points of it and of the perfect crystal, in VASP (14 atoms): 2,223 s on 32 vCPUs (AMD EPYC).", "a search of a guest's sites and forms on the learned potential PET-MAD (168 atoms): 47 s on 16 vCPUs (AMD EPYC).", "r²SCAN runs of the wide cell without a guest, in VASP, 2 runs (168 atoms): 5,343 to 20,557 s each on 32 vCPUs (AMD EPYC).", "r²SCAN relaxation and single point of a guest at one site, in VASP, 4 runs (168 atoms): 10,891 to 17,458 s each on 32 vCPUs (AMD EPYC, Intel Xeon).", "PBEsol search for the perfect crystal's volume, in VASP (1 atoms): 59 s on 16 vCPUs (Intel Xeon).", "PBEsol single points on r²SCAN's structures, in VASP, 3 runs (168 atoms): 5,148 to 12,740 s each on 32 vCPUs (AMD EPYC).", "RPBE search for the perfect crystal's volume, in VASP (1 atoms): 77 s on 16 vCPUs (Intel Xeon).", "RPBE single points on r²SCAN's structures, in VASP, 3 runs (168 atoms): 7,244 to 9,382 s each on 32 vCPUs (AMD EPYC)."]}